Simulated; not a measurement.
{"formula": "CaMo2O5(SeO3)2", "space_group": "P-1", "property": "one free layer's structure and bands, and the energy to peel it off the crystal", "method": {"name": "r²SCAN+rVV10, with HSE06 for the gap that is marked so", "program": "dft", "known_error": "In our tests its exfoliation energies lay within the wide scatter of measurements for three crystals and 35% under the one measurement for a fourth, the gaps of 11 monolayers were on average a fifth narrower than tunnelling spectra give on a substrate (which itself narrows them), and the ionisation energies of three dichalcogenides were within 0.15 eV of the usual values on a substrate, so that with the narrow gaps their affinities came out 0.4 to 0.6 eV too large, while wide-gap BN's ionisation energy was 1.5 eV too small. Those tests were all without HSE06."}, "notes": ["Here k is in the reciprocal vectors of the layer's cell.", "The layer's values leave out spin–orbit coupling.", "The shortest contact between the crystal's layers is Se–O.", "The layer was relaxed with about 14 Å of vacuum between its images, keeping its symmetry, and wasn't tested for distortions or unstable vibrations. Its cell is converged to about 0.3% by its stress, with any steps made between relaxations in fixed cells.", "The space group and the ground state are the bulk crystal's, as are the sizes of the errors in the later notes, though their warnings about the method hold for the layer too.", "The remaining notes are on the crystal's structure and ground state.", "The gap in r²SCAN+rVV10 is typically 20 to 30% too narrow, by our tests."], "caution": "Some of these results are doubtful; see the notes after them.", "structure": {"free_layer": {"layer_group_in_its_standard_setting": "p112/a", "cell": {"a": 7.915, "b": 8.587, "gamma": 95.08}, "columns": ["element", "x", "y", "height_Å"], "atoms": [["Ca", 0.75, 0.5, -0.432], ["Ca", 0.25, 0.5, 0.432], ["Mo", 0.5486, 0.8698, -1.49], ["Mo", 0.9514, 0.1302, -1.49], ["Mo", 0.0486, 0.8698, 1.49], ["Mo", 0.4514, 0.1302, 1.49], ["Se", 0.1336, 0.7635, -1.728], ["Se", 0.3664, 0.2365, -1.728], ["Se", 0.6335, 0.7635, 1.728], ["Se", 0.8665, 0.2365, 1.728], ["O", 0.0395, 0.0848, -2.968], ["O", 0.4605, 0.9152, -2.968], ["O", 0.6424, 0.6985, -1.716], ["O", 0.8576, 0.3015, -1.716], ["O", 0.75, 0.0, -1.503], ["O", 0.0372, 0.5986, -1.13], ["O", 0.4628, 0.4014, -1.13], ["O", 0.1753, 0.2509, -0.9], ["O", 0.3247, 0.7491, -0.9], ["O", 0.0588, 0.9041, -0.696], ["O", 0.4412, 0.0959, -0.696], ["O", 0.5588, 0.9041, 0.696], ["O", 0.9412, 0.0959, 0.696], ["O", 0.6753, 0.2509, 0.9], ["O", 0.8247, 0.7491, 0.9], ["O", 0.5372, 0.5986, 1.13], ["O", 0.9628, 0.4014, 1.13], ["O", 0.25, 0.0, 1.503], ["O", 0.1424, 0.6985, 1.716], ["O", 0.3576, 0.3015, 1.716], ["O", 0.5395, 0.0848, 2.968], ["O", 0.9605, 0.9152, 2.968]], "relaxed_in": "r²SCAN+rVV10"}, "bulk_crystal": {"cell": {"a": 7.937, "b": 7.759, "c": 8.572, "alpha": 66.21, "beta": 84.49, "gamma": 67.46}, "sites": [["Ca", "2i", 0.2282, 0.066, 0.4782], ["Mo", "2i", 0.03, 0.7799, 0.942], ["Mo", "2i", 0.3732, 0.2267, 0.7957], ["Se", "2i", 0.2248, 0.7348, 0.3265], ["Se", "2i", 0.4519, 0.7434, 0.847], ["O", "2i", 0.0485, 0.2547, 0.218], ["O", "2i", 0.0942, 0.8267, 0.4592], ["O", "2i", 0.0985, 0.894, 0.1304], ["O", "2i", 0.1697, 0.2328, 0.9233], ["O", "2i", 0.1985, 0.5547, 0.0613], ["O", "2i", 0.2175, 0.8784, 0.7916], ["O", "2i", 0.2684, 0.2691, 0.6098], ["O", "2i", 0.3721, 0.8607, 0.2994], ["O", "2i", 0.3919, 0.45, 0.7667], ["O", "2i", 0.4772, 0.9003, 0.9352], ["O", "2i", 0.4815, 0.1656, 0.3484]], "relaxed_in": "r²SCAN+rVV10", "starting_structure": "a guess, made by putting other elements into another crystal's structure, and relaxing or resizing it with learned potentials"}}, "values": {"exfoliation_energy_meV_per_Å2": 22.2, "exfoliation_energy_meV_per_atom": 47, "layer_band_gap_eV": 3.19, "layer_gap_is_direct": null, "layer_least_direct_gap_eV": 3.23, "layer_least_direct_gap_at": "a point near k = (0.19, −0.03)", "layer_band_gap_hse06_eV": 4.17, "layer_ionisation_energy_eV": 7.81, "layer_electron_affinity_eV": 4.62, "layer_magnetic_order": "none", "layer_thickness_between_outermost_nuclei_Å": 5.94, "layer_strain_when_freed_percent": {"least": -0.4, "greatest": 0.4}, "layer_spacing_in_the_crystal_Å": 6.57, "shortest_contact_between_layers_Å": 2.77}, "ground_state": {"method": "r²SCAN+rVV10", "program": "dft", "energy_above_hull_meV_per_atom": 2, "magnetic_order": "none"}, "notes_on_the_results": {"notes": ["The layer's gap comes out indirect, with its valence top at Γ and its conduction bottom at a point near k = (0.4, −0.23), but by under 0.1 eV, too little for the method to settle.", "In HSE06, by the DFT code, at the same positions and without spin–orbit coupling, the layer's gap is 4.17 eV, direct or nearly so. The crystal's gap in HSE06 is 3.69 eV."]}, "run_times": {"this_property": ["r²SCAN+rVV10 single point, 12 runs (32 atoms): from 10 s (9 k-points, cell with vacuum) to 20 s (45 k-points) on 16 vCPUs (AMD EPYC), summing to 2.6 min.", "r²SCAN+rVV10 relaxation in a fixed cell, 5 runs (32 atoms, 9 k-points, cell with vacuum): from 17 s to 23 s (both of those: 7 steps) on 16 vCPUs (AMD EPYC), summing to 98 s.", "r²SCAN+rVV10 single point with band energies, 2 runs (32 atoms, 9 k-points, cell with vacuum): 40 s (bands at 44 k-points) and 43 s (bands at 33 k-points) on 16 vCPUs (AMD EPYC).", "HSE06 single point with band energies, 2 runs (32 atoms, bands at 3 k-points): 29 s (3×3×3 k-mesh) and 36 s (4 k-points, cell with vacuum) on 32 vCPUs (AMD EPYC).", "Together these used 2.1 vCPU-hours."]}}